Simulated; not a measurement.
{"formula": "RbH2PO2", "space_group": "Pnma", "property": "point defect", "of": {"defect": "N on O's site"}, "method": {"name": "r²SCAN supercell at one k-point, searched from several starting structures in PBEsol, corrected for its size, and set against HSE06's band edges", "program": "VASP 6.6.1, with our DFT code for the band edges and the permittivity, and pydefect 0.10.1 for the correction", "known_error": "Twenty-four acceptors' levels were 0.26 eV from measured ones on average, and mostly too deep; formation energies were 0.5 eV off for Schottky and Frenkel pairs, nearly all in halides, and a like calculation of neutral oxygen vacancies was 0.8 eV off."}, "notes": ["Charges from +1 to −1 were calculated, in a supercell of 48 atoms whose images lie 9.9 Å apart. There, at one mean-value k-point, away from Γ, VASP relaxed ten defect structures with PBEsol, and then, with r²SCAN, the best at each charge that the defect held. A relaxation stops, often at its first step in the second functional, once it is predicted to gain under 4 meV more in the first or 8 meV in the second, and that gain is counted. One that runs out of steps may have up to 50 meV left. The size correction (after Kumagai and Oba) uses a static permittivity of 4.4 to 4.8 by axis.", "Only the nearest neighbours are listed, so longer bonds may be left out.", "The remaining notes are on the crystal's structure and ground state.", "The gap in r²SCAN is typically 20 to 30% too narrow, by our tests."], "caution": "Some of these results are doubtful; see the notes after them.", "structure": {"cell": {"a": 7.887, "b": 6.444, "c": 7.528}, "sites": [["Rb", "4c", 0.1293, 0.25, 0.1394], ["H", "4c", -0.0177, 0.25, 0.5547], ["H", "4c", 0.2613, 0.25, 0.5509], ["P", "4c", 0.1232, 0.25, 0.6725], ["O", "8d", 0.1251, 0.0492, 0.7746]], "relaxed_in": "r²SCAN", "starting_structure": "a measured one from the Crystallography Open Database"}, "values": {"stable_charges": null, "transition_levels": null, "formation_energy_with_fermi_level_at_valence_band_top_eV": null, "formation_energy_with_fermi_level_in_mid_gap_eV": null}, "ground_state": {"method": "r²SCAN", "program": "our DFT code", "energy_above_hull_meV_per_atom": 37, "magnetic_order": "none"}, "notes_on_the_results": {"notes": ["The band edges are HSE06's, by our DFT code, 6.8 eV apart. Aligned by the mean electrostatic potential, HSE06's valence-band top lies 0.68 eV below r²SCAN's, and its conduction-band bottom 0.31 eV above r²SCAN's, whose gap is 5.79 eV with the supercell's settings. Unless it is said below, a deep level stays put while those edges move, so its depth changes by that edge's shift.", "The defect's levels aren't settled, since at a charge of +1 the whole cell rearranged. Started from the same rearrangement, the perfect supercell gains nothing that matters in PBEsol, so the rearrangement is the defect's own, and reaches too far for this cell.", "The study goes on without counting those runs of the defect, so none of the numbers below is settled. As the Fermi level rises through the gap, the defect's charge goes from +1 to 0, then −1. (+1/0) isn't settled: it comes out 2.24 eV above the valence-band top and 4.55 eV below the conduction-band bottom, but would move towards the trapped hole's level by as much as that one is too deep. The crossing (+1/−1) doesn't depend on that, and lies 3.72 eV above the valence-band top. (0/−1) lies 5.21 eV above the valence-band top and 1.58 eV below the conduction-band bottom: its hole traps itself on and around one P (one with 1 H and 1 O neighbours). That comes from the closed shell's own orbital, counted from the band edge, which avoids the self-interaction that spreads such a carrier. This level moves with that edge, so HSE06's shift is no part of its depth. In our tests a carrier that spreads this far over its neighbours came out 0.2 to 0.3 eV too deep in a cell of the usual size. A missing state could only deepen the acceptor level.", "At a charge of −1, it has 1 H at 1.02 Å and 1 P at 1.66 Å, where O had 1 P at 1.51 Å, and lies 0.5 Å off the site, and one H atom has moved 1.7 Å off its site. At a charge of +1, it has 1 H at 1.03 Å and 1 P at 1.54 Å, where O had 1 P at 1.51 Å, and lies 1.4 Å off the site, and 2 H atoms have moved 1.4 to 1.8 Å off their sites. At a charge of 0 the defect has the trapped hole. 33% of its orbital is on one P, with 26% on one N, 19% on one O and 10% on one H nearby. The P's bond to H, of 1.51 Å, shortens by 0.06 Å, and its bond to O, of 1.58 Å, shortens by 0.05 Å. The P moves 0.32 Å relative to those neighbours.", "Formation energy, not settled: 1.80 eV with the Fermi level in mid-gap (−0.43 eV at the valence-band top and 0.23 eV at the conduction-band bottom), with chemical potentials, counted from the elements at 0 K, of −1.62 eV for N and −3.41 eV for O, in equilibrium with solid PH₃ from our own calculations, solid Rb₂HPO₃ (structure by analogy), solid RbH₂PO₄ from the Materials Project, solid RbPO₃ from the Materials Project and solid (NH₄)₇(HPO₄)₂(PO₄) from the Materials Project. By these energies the crystal can't form from H₂ and O₂ at 1000 K and 1 bar (−0.71 eV for H and −1.10 eV for O), so, of the growths that its competing phases allow, the one that needs the least of those gases is taken, whether or not it is the best. Where the energy is below zero, the defect would form until it had moved the Fermi level. These energies put the crystal 37 meV per atom above its competing phases of other formulas, so it is taken as level with them, which narrows the chemical potentials' range or fixes them.", "At a charge of 0 the defect can capture an electron from the conduction-band bottom, which frees 1.58 eV. Its luminescence isn't settled, since its levels aren't, so these numbers are only for information. The atoms then move, by 4.1 amu^½ Å in mass-weighted distance, and give 1.06 eV to phonons, so the emission peaks at 0.52 eV. Of that relaxation, 0.40 eV is the correction for the cell's size, mostly for the ions' polarisation beyond it. The motion and its forces are only those within the cell. By the forces that set off that motion, the phonons' mean energy is 100 meV, and so the Huang–Rhys factor is 11. That makes the band 0.77 eV wide at half its height in the cold, and 0.78 eV at 300 K. The two states' parabolas cross 0.06 eV up, which is the classical barrier to capture without light. Any error in HSE06's gap passes into these energies.", "At a charge of +1 at least one starting structure didn't settle, or rearranged the whole cell, and is left out.", "These further numbers aren't settled. Another state at a charge of +1 isn't counted, since the whole cell rearranged. If it is counted, then by r²SCAN's own states, at +1, 0 and −1, without the trapped one, (+1/0) lies 2.86 eV below the conduction-band bottom."]}, "run_times": {"this_property": ["Our DFT code, r²SCAN single point (24 atoms, 36 k-points): 13 s on 4 vCPUs (Intel Xeon).", "Our DFT code, HSE06 single point with band energies (24 atoms, 3×3×3 k-mesh, bands at 5 k-points): 2.6 min on 16 vCPUs (Intel Xeon).", "Our DFT code, r²SCAN single point with band energies (24 atoms, 54 k-points, bands at 4 k-points): 18 s on 4 vCPUs (Intel Xeon).", "Our DFT code, r²SCAN DFPT Γ-point phonons, permittivity and Born charges with their ground state (24 atoms, 36 k-points, further k-points of its own for the field's response): 31 s on 16 vCPUs (AMD EPYC).", "pydefect, finite-size charge corrections, 18 runs: 1 to 4 s each on 4 vCPUs (AMD EPYC), summing to 42 s.", "Its runs, timed or not, include those on the perfect crystal, and any on an element, but not those behind its hull of competing phases."]}}